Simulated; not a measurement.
{"material": "CuAu(101) on NaCl(001) (rock salt structure)", "family": "metal films on oxides and halides", "design": {"metal": "CuAu(101)", "substrate": "NaCl(001)"}, "interface": "CuAu(101) on NaCl(001) (rock salt structure)", "metal_structure": "L1₀", "model": "A clean film on a clean face, at 0 K. It is strained to a common cell with at least six of its atoms to a layer, and never to a smaller one or a multiple of that, even where the two lattices match, so it usually meets the face at many different sites. The work of adhesion is the work to part them, or twice the metal's surface energy if that is less. The contact angle follows from it by the Young–Dupré equation.", "method": "r²SCAN+rVV10 with PAW at 450 eV, in the DFT code. The learned potential PET-MAD searched for the face's reconstruction and the film's placing, and DFT relaxed the lowest that it found, with the ceramic's lower half held and the film's outer layers rigid. There is no dipole correction. Each material's crystal and surface energy, and an insulator's band edges, were calculated once beforehand, and aren't among this design's timed runs.", "check_against_measurements": {"summary": "The work of adhesion was compared with published wetting, mostly read at second hand (Harding 1970, Ogino 1973, Li 1992, Gladkikh 2015, and others). Nearly all is of liquid drops, whose works were divided by 0.78, the median ratio of the liquids' measured tensions to the calculated surface energies. On 46 pairs, changes were 0.73 J/m² off, against 0.84 for predicting none, but changes of substrate alone were no better than predicting none, and Fe, Co and Ni on silica came out about 1 J/m² too low. So the least change is supported only for a change of metal. A single contact angle, fitted to all pairs, does better, at 0.60. Pairs that reacted in the laboratory were left out, though some are allowed here, such as Ti on MgO. The angle was not scored, and the height and the barrier are unchecked. Three pairs that were found later, on Y₂O₃ and BaTiO₃, were missed by 0.4 to 0.6 J/m², and leave those figures nearly as they are. Only 16 of the listed crystals were compared, so the rest are unchecked, as are films of Sb, Bi and compounds.", "properties": {"work of adhesion": {"bar": "missed, with an error in a change of 0.73 J/m² where at most 0.45 was allowed, and 73% of signs right where 80% were needed", "least_change_taken_as_resolved": "0.8 J/m²"}}, "failed": {"a work of adhesion's change between two substrates": "an error in a change of 0.68 J/m², against a bar of 0.45 and 0.60 for predicting no change"}}, "warnings": ["The film is perfectly ordered, and none of its elements is let gather at a face. Its contact angle is only formal."], "work_of_adhesion_J_per_m2": 0.4, "work_to_part_J_per_m2": 0.4, "work_to_part_before_sides_relax_J_per_m2": 0.43, "work_to_part_by_PET_MAD_J_per_m2": 0.18, "given_back_as_sides_relax_J_per_m2": {"film": 0.02, "ceramic": 0.01}, "contact_angle_degrees": 136, "metal_surface_energy_J_per_m2": 1.41, "ceramic_surface_energy_mean_of_both_faces_J_per_m2": 0.27, "first_layer_above_highest_ceramic_atom_angstrom": 2.87, "first_layer_to_nearest_ceramic_atom": {"Au–Na": {"least_angstrom": 3.38, "mean_angstrom": 3.47, "film_atoms": 6, "film_atoms_near_the_least": 6, "near_means_within_angstrom": 0.35}, "Au–Cl": {"least_angstrom": 3.45, "mean_angstrom": 3.52, "film_atoms": 6, "film_atoms_near_the_least": 6, "near_means_within_angstrom": 0.35}, "Cu–Na": {"least_angstrom": 3.19, "mean_angstrom": 3.5, "film_atoms": 6, "film_atoms_near_the_least": 3, "near_means_within_angstrom": 0.35}, "Cu–Cl": {"least_angstrom": 2.72, "mean_angstrom": 3.43, "film_atoms": 6, "film_atoms_near_the_least": 1, "near_means_within_angstrom": 0.35}}, "in_the_top_angstrom_of_a_cell_of_the_bare_face": "1 Cl and 1 Na", "area_angstrom2": 77.5, "film_principal_strains": [0.0227, -0.0217], "angle_as_laid_between_film_shortest_in_plane_bond_and_face_shortest_repeat_degrees": 14.0, "k_mesh": [5, 2, 1], "electron_barrier_with_HSE06_edges_eV": 3.27, "ceramic_HSE06_gap_on_its_mesh_eV": 6.65, "barrier_range_over_the_middle_atoms_eV": 0.26, "barrier_definition": "The bulk's HSE06 conduction edge, lined up on the electrostatic potential at the slab's middle atoms, less the slab's r²SCAN+rVV10 Fermi level. The range is the span of those atoms' line-ups. That span is between single sites of a thin, relaxed slab, and isn't the mean's error. In 173 test designs the innermost atoms alone moved the mean by at most about 0.25 eV.", "bulk_HSE06_and_r2SCAN_edges_seconds_on_16_CPUs": 3, "crystals": ["CuAu is indexed in P4/mmm, with a = 2.845 Å, c = 3.533 Å, as DFT relaxed it. It started from the Crystallography Open Database's entry 9004223, which PET-MAD relaxed first."], "structure_relaxed_by_PET_MAD": {"cell_angstrom": [[3.937, 3.937, 0.0], [-7.873, 11.81, 0.0], [0.0, 0.0, 26.437]], "elements": ["Na", "Na", "Na", "Na", "Na", "Cl", "Cl", "Cl", "Cl", "Cl", "Na", "Na", "Na", "Na", "Na", "Cl", "Cl", "Cl", "Cl", "Cl", "Na", "Na", "Na", "Na", "Na", "Cl", "Cl", "Cl", "Cl", "Cl", "Cu", "Cu", "Cu", "Cu", "Cu", "Cu", "Au", "Au", "Au", "Au", "Au", "Au", "Cu", "Cu", "Cu", "Cu", "Cu", "Cu", "Au", "Au", "Au", "Au", "Au", "Au", "Cu", "Cu", "Cu", "Cu", "Cu", "Cu", "Au", "Au", "Au", "Au", "Au", "Au", "Cu", "Cu", "Cu", "Cu", "Cu", "Cu", "Au", "Au", "Au", "Au", "Au", "Au"], "positions_angstrom": [[-1.966, 9.842, 5.595], [-5.903, 9.842, 5.595], [-5.903, 13.779, 5.595], [1.97, 5.905, 5.595], [-1.966, 5.905, 5.595], [-3.935, 7.873, 5.5], [-3.935, 11.81, 5.5], [-7.872, 11.81, 5.5], [0.001, 3.937, 5.5], [0.001, 7.873, 5.5], [-3.937, 7.873, 8.342], [-3.937, 11.81, 8.342], [0.0, 0.0, 8.342], [-0.0, 3.937, 8.342], [-0.0, 7.873, 8.342], [-1.968, 9.842, 8.342], [-5.905, 9.842, 8.342], [1.968, 1.968, 8.342], [1.968, 5.905, 8.342], [-1.968, 5.905, 8.342], [-1.966, 9.844, 11.146], [-5.902, 9.843, 11.138], [-5.911, 13.789, 11.15], [1.963, 5.912, 11.129], [-1.97, 5.908, 11.148], [-3.934, 7.877, 11.105], [-3.949, 11.832, 11.39], [-7.87, 11.814, 11.086], [0.024, 3.919, 11.267], [-0.019, 7.898, 11.166], [-3.332, 19.124, 14.181], [-5.293, 17.149, 14.304], [-8.572, 20.427, 14.23], [-11.858, 23.711, 14.116], [-6.595, 22.388, 14.297], [-9.874, 25.666, 14.322], [-4.665, 14.551, 14.197], [-2.696, 16.52, 14.199], [-5.974, 19.796, 14.196], [-9.244, 23.065, 14.195], [-7.941, 17.828, 14.197], [-7.275, 25.033, 14.197], [-1.977, 17.768, 16.45], [-3.939, 15.793, 16.472], [-7.221, 19.076, 16.462], [-10.508, 22.362, 16.446], [-5.257, 21.047, 16.46], [-8.537, 24.327, 16.467], [-6.573, 16.45, 16.49], [-4.593, 18.429, 16.49], [-7.886, 21.703, 16.498], [-11.17, 24.975, 16.479], [-5.91, 23.678, 16.499], [-9.182, 26.962, 16.48], [-3.903, 19.694, 18.721], [-5.871, 17.725, 18.721], [-9.152, 21.006, 18.721], [-12.432, 24.286, 18.721], [-7.183, 22.974, 18.721], [-10.464, 26.254, 18.721], [-5.215, 15.101, 18.721], [-3.247, 17.069, 18.721], [-6.527, 20.35, 18.721], [-9.808, 23.63, 18.721], [-8.495, 18.381, 18.721], [-7.839, 25.598, 18.721], [-2.612, 18.403, 20.937], [-4.58, 16.434, 20.937], [-7.861, 19.715, 20.937], [-11.141, 22.996, 20.937], [-5.892, 21.683, 20.937], [-9.173, 24.964, 20.937], [-7.205, 17.091, 20.937], [-5.236, 19.059, 20.937], [-8.517, 22.339, 20.937], [-11.797, 25.62, 20.937], [-6.549, 24.308, 20.937], [-9.829, 27.588, 20.937]]}, "structure_relaxed_by_DFT": {"cell_angstrom": [[3.937, 3.937, 0.0], [-7.873, 11.81, 0.0], [0.0, 0.0, 26.437]], "elements": ["Na", "Na", "Na", "Na", "Na", "Cl", "Cl", "Cl", "Cl", "Cl", "Na", "Na", "Na", "Na", "Na", "Cl", "Cl", "Cl", "Cl", "Cl", "Na", "Na", "Na", "Na", "Na", "Cl", "Cl", "Cl", "Cl", "Cl", "Cu", "Cu", "Cu", "Cu", "Cu", "Cu", "Au", "Au", "Au", "Au", "Au", "Au", "Cu", "Cu", "Cu", "Cu", "Cu", "Cu", "Au", "Au", "Au", "Au", "Au", "Au", "Cu", "Cu", "Cu", "Cu", "Cu", "Cu", "Au", "Au", "Au", "Au", "Au", "Au", "Cu", "Cu", "Cu", "Cu", "Cu", "Cu", "Au", "Au", "Au", "Au", "Au", "Au"], "positions_angstrom": [[-1.966, 9.842, 5.595], [-5.903, 9.842, 5.595], [-5.903, 13.779, 5.595], [1.97, 5.905, 5.595], [-1.966, 5.905, 5.595], [-3.935, 7.873, 5.5], [-3.935, 11.81, 5.5], [-7.872, 11.81, 5.5], [0.001, 3.937, 5.5], [0.001, 7.873, 5.5], [-3.937, 7.873, 8.342], [-3.937, 11.81, 8.342], [0.0, 0.0, 8.342], [0.0, 3.937, 8.342], [0.0, 7.873, 8.342], [-1.968, 9.842, 8.342], [-5.905, 9.842, 8.342], [1.968, 1.968, 8.342], [1.968, 5.905, 8.342], [-1.968, 5.905, 8.342], [-1.966, 9.842, 11.148], [-5.894, 9.835, 11.136], [-5.912, 13.787, 11.153], [1.96, 5.916, 11.127], [-1.952, 5.892, 11.14], [-3.93, 7.869, 11.09], [-3.946, 11.825, 11.36], [-7.865, 11.803, 11.075], [0.024, 3.916, 11.183], [-0.021, 7.898, 11.137], [-3.275, 19.06, 14.206], [-5.236, 17.084, 14.305], [-8.517, 20.365, 14.226], [-11.809, 23.654, 14.081], [-6.533, 22.32, 14.308], [-9.815, 25.6, 14.326], [-4.614, 14.493, 14.212], [-2.646, 16.468, 14.214], [-5.919, 19.737, 14.21], [-9.196, 23.011, 14.211], [-7.885, 17.768, 14.209], [-7.225, 24.983, 14.213], [-1.972, 17.758, 16.448], [-3.934, 15.782, 16.454], [-7.219, 19.068, 16.45], [-10.503, 22.353, 16.444], [-5.254, 21.039, 16.448], [-8.534, 24.318, 16.449], [-6.57, 16.444, 16.478], [-4.592, 18.421, 16.478], [-7.883, 21.695, 16.481], [-11.166, 24.964, 16.459], [-5.908, 23.67, 16.481], [-9.177, 26.953, 16.46], [-3.934, 19.726, 18.677], [-5.903, 17.758, 18.677], [-9.183, 21.038, 18.677], [-12.464, 24.319, 18.677], [-7.215, 23.007, 18.677], [-10.495, 26.287, 18.677], [-5.247, 15.134, 18.677], [-3.278, 17.102, 18.677], [-6.559, 20.382, 18.677], [-9.839, 23.663, 18.677], [-8.527, 18.414, 18.677], [-7.871, 25.631, 18.677], [-2.644, 18.436, 20.893], [-4.612, 16.467, 20.893], [-7.892, 19.748, 20.893], [-11.173, 23.028, 20.893], [-5.924, 21.716, 20.893], [-9.205, 24.997, 20.893], [-7.236, 17.124, 20.893], [-5.268, 19.092, 20.893], [-8.549, 22.372, 20.893], [-11.829, 25.653, 20.893], [-6.58, 24.34, 20.893], [-9.861, 27.621, 20.893]]}, "run_times": ["search of a film's placings with PET-MAD (78 atoms): 71 s on 16 vCPUs (AMD EPYC).", "r²SCAN+rVV10 relaxation of a slab, 5 runs (30 to 78 atoms): 30 to 143 s each on 16 vCPUs (AMD EPYC, Intel Xeon).", "r²SCAN+rVV10 levels of a slab (78 atoms): 81 s on 16 vCPUs (Intel Xeon)."]}